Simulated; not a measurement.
{"formula": "Ba2TiO4", "space_group": "P2_1/c", "property": "relaxed structure and ground state", "method": {"name": "revPBE", "program": "dft", "in_general": "The crystal is relaxed with density functional theory in a plane-wave PAW code, using revPBE, a GGA functional, with spin. DFT starts from a learned potential's guess (PET-MAD or PET-OMat) where that lies near the starting structure, and from the starting structure too where the guess goes far. A few collinear magnetic orders are tried wherever a moment survives, and the relaxation keeps the starting symmetry unless such an order lowers it. All this is at 0 K, for perfectly ordered crystals, without zero-point energy, spin–orbit coupling, a Hubbard U or long-range dispersion forces."}, "structure": {"cell": {"a": 6.274, "b": 7.804, "c": 12.131, "beta": 117.67}, "sites": [["Ba", "4e", 0.0283, -0.0074, 0.3003], ["Ba", "4e", 0.3046, 0.1643, 0.0716], ["Ti", "4e", 0.3461, 0.7184, 0.085], ["O", "4e", 0.1427, 0.6811, 0.6377], ["O", "4e", 0.2724, 0.6789, 0.4342], ["O", "4e", 0.2767, 0.0077, 0.5592], ["O", "4e", 0.3326, 0.2499, 0.8041]], "relaxed_in": "revPBE", "starting_structure": "a measured one from the Crystallography Open Database", "before_relaxation": {"space_group": "P2_1/c", "cell": {"a": 6.096, "b": 7.681, "c": 11.902, "beta": 117.77}, "sites": [["Ba", "4e", 0.0285, 0.0002, 0.3006], ["Ba", "4e", 0.31, 0.1588, 0.0754], ["Ti", "4e", 0.3413, 0.7202, 0.0824], ["O", "4e", 0.1445, 0.6757, 0.6396], ["O", "4e", 0.2505, 0.6801, 0.4267], ["O", "4e", 0.2872, 0.0066, 0.569], ["O", "4e", 0.3333, 0.2366, 0.8143]]}}, "values": {"volume_Å3_per_atom": 18.79, "density_g_per_cm3": 4.88, "formation_energy_eV_per_atom": -2.897, "band_gap_eV": 4.31, "least_direct_gap_eV": 4.37, "magnetic_order": "none"}, "measured": ["Measured at an unlisted temperature: a = 6.096 Å, b = 7.681 Å, c = 11.902 Å and β = 117.77° (Wu and Brown, Acta Crystallographica B 29, 2009, 1973; COD 2107242). The relaxed volume is 6.7% larger. In the measured cell, the relaxed fractional coordinates put every atom within 0.16 Å of its measured place."], "notes_on_the_results": {"notes": ["Relaxed Ba₂TiO₄: space group P2_1/c, 28 atoms in the primitive cell, 18.79 Å³ per atom, 4.88 g/cm³", "Neighbours: Ba1 has 8 O at 2.75 to 3.10 Å. Ba2 has 7 O at 2.57 to 3.40 Å [1 more O at 3.59 Å]. Ti has 4 O (1 at 1.81 and 3 at 1.85 Å) [TiO₄ tetrahedron, angles 105 to 113°]. O1 and O2 have 1 Ti at 1.85 Å and 4 Ba at 2.69 to 3.11 Å. O3 has 1 Ti at 1.81 Å and 3 Ba (1 at 2.57, 1 at 2.79 and 1 at 3.10 Å). O4 has 1 Ti at 1.85 Å and 4 Ba (3 at 2.76 to 2.82 and 1 at 3.40 Å). The shortest Ba–Ti distance is 3.49 Å and Ba–Ba 3.96 Å.", "Formation energy: −2.897 eV per atom, from bcc Ba (space group Im-3m), hcp Ti (space group P6_3/mmc) and O₂ molecules.", "Magnetism: no moments survive from a start with parallel spins.", "Band gap (revPBE): 4.31 eV, indirect, from the zone-boundary point k = (0.5, 0, 0) to Γ. The least direct gap is 4.37 eV, at Γ. Here k is in the reciprocal axes of the conventional cell."]}, "run_times": {"this_calculation": ["revPBE single point (28 atoms, 24 k-points, spin-polarised): 18 s on 4 vCPUs (AMD EPYC).", "revPBE single point (28 atoms, 72 k-points): 7 s on 16 vCPUs (AMD EPYC).", "revPBE relaxation (28 atoms, 24 k-points, 7 steps): 37 s on 16 vCPUs (AMD EPYC).", "revPBE single point with band energies, 2 runs (28 atoms, 24 k-points): 6 s (bands at 20 k-points) and 12 s (bands at 55 k-points) on 16 vCPUs (AMD EPYC).", "Together these used 18 vCPU-minutes."]}}